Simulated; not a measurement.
{"formula": "ScFe6Al6", "space_group": "Immm", "property": "orbital make-up of the electronic states", "method": {"name": "r²SCAN, with Löwdin's projections of the states", "program": "our DFT code", "known_error": "In our tests on 61 crystals, our DFT code and VASP agreed within 0.05 eV on a centre and 1 point on a share nine times in ten, but another choice of orbitals often changes a share by 10 to 60% of itself, and typically moves a centre by 0.1 eV, or by 0.3 for an early metal's d and 0.7 for a metal's p."}, "notes": ["Our DFT code projects the states on free atoms' orbitals, made orthogonal by Löwdin's method, and our own script averages over energy, so counts and shares are approximate.", "A shell's centre is the mean energy of the middle 80% of its filled states, over all its element's atoms, and its marks are the means around their 10% and 90% points. Its count includes its share of the bonds, so a formally empty shell has one too.", "Energies are from the Fermi level, and states are counted down to −12 eV, or −17 for Sc 3d and Al 3p. A shell may have gaps between its marks, so its centre is a mean and needn't be a level. Weight in a distant band can pull a mark far out, and the centre too.", "Densities of states are of both spins, and are converged to about 5%, except beside narrow peaks and in dips. Those at the Fermi level are averaged over about 0.1 eV, so beside a steep edge they take in its tail.", "The rest of the states lies in shells that aren't named, such as most elements' outer s, or in no orbital, as between the atoms. Most metals' empty p shells aren't projected on, so their neighbours' counts and shares take in part of that weight.", "The d shell of Sc is wide enough to take in part of the neighbours' states, so its weight in the filled states and at the Fermi level can be too high.", "The remaining notes are on the crystal's structure and ground state.", "r²SCAN can give a metal moments that are too large, or that the real one lacks, and can choose the wrong order."], "structure": {"cell": {"a": 4.931, "b": 8.484, "c": 8.528}, "sites": [["Sc", "2a", 0, 0, 0], ["Fe", "4h", 0, 0.2596, 0.5], ["Fe", "8k", 0.25, 0.25, 0.25], ["Al", "4g", 0, 0.3333, 0], ["Al", "4i", 0, 0, 0.3437], ["Al", "4j", 0.5, 0, 0.1854]], "relaxed_in": "r²SCAN", "starting_structure": "a calculated one from the Materials Project"}, "values": {"filled_shells": {"Sc 3d": {"electrons_per_atom": 2.0, "centre_eV": -2.0, "lower_mark_eV": -5.2, "upper_mark_eV": -0.4}, "Fe 3d": {"electrons_per_atom": 6.8, "centre_eV": -2.41, "lower_mark_eV": -4.3, "upper_mark_eV": -0.9}, "Al 3p": {"electrons_per_atom": 2.4, "centre_eV": -3.51, "lower_mark_eV": -7.4, "upper_mark_eV": -0.9}}, "states_at_the_fermi_level_per_eV_per_atom": 0.43, "mean_states_per_eV_per_atom_in_ranges_from_the_fermi_level": {"−1.5 to 0 eV": 0.76, "−0.3 to 0 eV": 0.38, "0 to 0.3 eV": 0.45, "0 to 1.5 eV": 0.55}, "shares_at_the_fermi_level_percent": {"Fe 3d": 60, "Al 3p": 23, "Sc 3d": 9, "the rest": 8}, "states_at_the_fermi_level_per_eV_per_atom_of_its_element": {"Sc 3d": 0.49, "Fe 3d": 0.56, "Al 3p": 0.22}}, "ground_state": {"method": "r²SCAN", "program": "our DFT code", "energy_above_hull_meV_per_atom": 0, "magnetic_order": "ferromagnetic"}, "notes_on_the_results": {"notes": ["Within 1.5 eV of the Fermi level the density of states, per eV and atom and averaged over about 0.1 eV, is highest (1.27) at the lower end of that range. Within 1.5 eV of the Fermi level it is lowest (0.37) at −0.25 eV."]}, "run_times": {"this_property": ["Our DFT code, r²SCAN single point with density of states (13 atoms, 8×8×8 k-mesh, 15×15×15 k-mesh for the density of states, spin-polarised): 96 s on 16 vCPUs (AMD EPYC)."]}}